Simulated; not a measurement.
{"formula": "Y3Fe2Si3", "space_group": "Cmcm", "property": "electric field gradients and quadrupole couplings", "method": {"name": "r²SCAN", "program": "dft", "known_error": "In our tests on 74 crystals, none a known magnet or with a U, 83 quadrupole couplings lay typically 10% from the measured ones, but small ones can be far off, and in four salts with nearly degenerate d orbitals Fe's Mössbauer splittings were mostly 1.6 to 3 times too large."}, "notes": ["The gradients are for atoms at rest. Vzz is the tensor's principal value of largest size. A site's number counts its element's sites in the structure's order.", "The gradients are those of the magnetic state, whose order, uneven filling of the orbitals or slight distortion can give a site a gradient or an asymmetry that the structure's symmetry forbids. Where it makes a site's atoms differ, the largest is given.", "The remaining notes are on the crystal's structure and ground state.", "r²SCAN puts the magnetic metals Cr, Fe and Co too low in energy beside many of their compounds, so one that has been made can seem unstable, most of all where that element is among its competing phases.", "r²SCAN can give a metal moments that are too large, or that the real one lacks, and can choose the wrong order."], "caution": "Some of these results are doubtful; see the notes after them.", "values": {"sites": {"Y1": {"Vzz_1e21_V_per_m2": -4.4, "asymmetry": 0.07}, "Y2": {"Vzz_1e21_V_per_m2": -0.81, "asymmetry": 0.5}, "Fe": {"Vzz_1e21_V_per_m2": 2.58, "asymmetry": 0.55, "Vzz_axis": "towards a neighbouring Si"}, "Si1": {"Vzz_1e21_V_per_m2": -2.12, "asymmetry": 0.17}, "Si2": {"Vzz_1e21_V_per_m2": 3.88, "asymmetry": 0.17}}}, "structure": {"cell": {"a": 4.136, "b": 10.543, "c": 13.854}, "sites": [["Y", "4c", 0, 0.1342, 0.25], ["Y", "8f", 0, 0.4192, 0.1137], ["Fe", "8f", 0, 0.285, 0.5816], ["Si", "4c", 0, 0.8277, 0.25], ["Si", "8f", 0, 0.1184, 0.0386]], "relaxed_in": "r²SCAN", "starting_structure": "a calculated one from the Materials Project"}, "ground_state": {"method": "r²SCAN", "program": "dft", "energy_above_hull_meV_per_atom": 39, "magnetic_order": "antiferromagnetic"}, "notes_on_the_results": {"notes": ["By Löwdin's projections, Fe's d orbitals hold 6.77 electrons, and dxy + dx²−y² − (dxz + dyz)/2 − dz² is +0.12, with z along the axis of Vzz. These counts move charge from anions to cations, so they compare only between sites with like neighbours, and to about 0.03 electron. A positive imbalance makes Vzz more positive, but uneven p orbitals, which aren't counted, often outweigh it.", "At Y1, Y2, Si1 and Si2, a coarser mesh of k-points may change the gradient by up to a quarter, or by 0.04 × 10²¹ V/m² where it is small."]}, "run_times": {"this_property": ["r²SCAN single point with electric field gradients, 2 runs (16 atoms, spin-polarised): 2.0 min (288 k-points) and 4.0 min (648 k-points) on 16 vCPUs (Intel Xeon).", "r²SCAN single point (16 atoms, 288 k-points, spin-polarised): 4.1 min on 16 vCPUs (Intel Xeon).", "Together these used 2.7 vCPU-hours."]}}